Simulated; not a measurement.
{"formula": "Ag2SnTe2S", "space_group": "Cmc2_1", "property": "band gap", "method": {"name": "HSE06, without phonons or spin–orbit coupling, but for the values that name the coupling", "program": "dft", "known_error": "In our tests on 80 compounds of Cu or Ag, HSE06 missed the measured gap by 0.35 eV on average, and was usually too narrow."}, "notes": ["HSE06's band edges were sought on its k-mesh, at points where the ground state's bands lie at or near their edges, and where its own levels pointed to a narrower gap. So a place that symmetry doesn't fix is usually taken from those bands, and is only rough.", "The change that spin–orbit coupling makes to the gap is from HSE06 made self-consistent with it.", "Coordinates of k are in the reciprocal axes of the conventional cell."], "values": {"band_gap_eV": 0.59, "gap_type": "indirect", "valence_top_at": "near k = (1, 0.2, 0)", "conduction_bottom_at": "Γ", "least_direct_gap_eV": 0.66, "least_direct_gap_at": "Γ", "band_gap_with_spin_orbit_eV": 0.52, "gap_type_with_spin_orbit": "indirect, but nearly direct", "least_direct_gap_with_spin_orbit_eV": 0.54}, "structure": {"cell": {"a": 13.343, "b": 7.507, "c": 7.085}, "sites": [["Ag", "8b", 0.1448, 0.1743, 0], ["Sn", "4a", 0, 0.3425, 0.4975], ["Te", "8b", 0.1694, 0.1762, 0.6142], ["S", "4a", 0, 0.3503, 0.1368]], "relaxed_in": "r²SCAN+rVV10", "starting_structure": "a calculated one from the Alexandria database"}, "ground_state": {"method": "r²SCAN+rVV10", "program": "dft", "energy_above_hull_meV_per_atom": 72, "band_gap_eV": 0.17, "band_gap_with_spin_orbit_eV": 0.13, "magnetic_order": "none"}, "notes_on_the_results": {"notes": ["The coupling changes the ground state's gap, and its direct gaps on average, by so little that the bands are taken not to be inverted by it."]}, "run_times": {"this_property": ["HSE06 single point with band energies, 4 runs (12 atoms): from 35 s (3×3×3 k-mesh, bands at 3 k-points) to 78 s (48 k-points, bands at 4 k-points) on 16 vCPUs (AMD EPYC), summing to 3.9 min.", "HSE06 single point, 2 runs (12 atoms): 48 s (3×3×3 k-mesh) and 2.5 min (48 k-points) on 16 vCPUs (AMD EPYC).", "HSE06+SOC single point with band energies, 3 runs (12 atoms, 3×3×3 k-mesh): from 3.2 min (bands at 3 k-points) to 7.0 min (bands at 13 k-points) on 32 vCPUs (AMD EPYC), summing to 16 min.", "Together these used 11 vCPU-hours."]}}